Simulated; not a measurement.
{"formula": "Sr2CaSnH2", "space_group": "Cmcm", "property": "relaxed structure and formation energy", "method": {"name": "r²SCAN+rVV10", "program": "dft"}, "notes": ["A learned potential took the relaxation's first steps, and DFT finished it. No distortion of lower symmetry was looked for, except any that an order of spins or orbitals brings, so the crystal may be unstable against one.", "The values with spin–orbit coupling rest on a further run, with no atom moved. All the others leave it out.", "The hull is built from a list of measured and predicted phases of these elements, in the same method. Most of those were relaxed by a learned potential and then loosely by DFT, which in a few left the potential's cell as it was.", "The formation energy leaves out zero-point energy, which matters with so much hydrogen.", "The formation energy is relative to fcc Sr (ferromagnetic in r²SCAN+rVV10, unlike the real metal; the moments lower that metal by about 8 meV per Sr atom), fcc Ca, grey Sn and H₂ molecules.", "Our list of phases has no other structure of this formula, so none was compared."], "caution": "Some of these results are doubtful; see the notes after them.", "values": {"formation_energy_eV_per_atom": -0.737, "energy_above_hull_meV_per_atom": 18, "cohesive_energy_eV_per_atom": 3.11, "band_gap_eV": 0.54, "gap_is_direct": true, "least_direct_gap_eV": 0.54, "density_g_per_cm3": 3.71, "volume_Å3_per_atom": 25.06, "magnetic_order": "none", "formation_energy_with_spin_orbit_eV_per_atom": -0.737, "band_gap_with_spin_orbit_eV": 0.51, "least_direct_gap_with_spin_orbit_eV": 0.51, "dimensions_of_bonding": 3, "is_polar": false, "nearest_neighbours_Å": {"Ca–H": 2.26, "Sr–H": 2.41, "Sr–Sn": 3.46}, "neighbours": {"Sr": "2 H at 2.41 Å (68° apart), 4 Sn (2 at 3.46, 1 at 3.53 and 1 at 4.21 Å), 4 Ca (1 at 3.80, 1 at 3.85 and 2 at 3.89 Å) and 3 Sr (1 at 3.83 and 2 at 3.86 Å)", "Ca": "4 H at 2.26 Å and 2 Sn at 3.57 Å (Sn–Ca–Sn 98°) [CaH₄, all to one side, with angles of 73, 74 and 116°]", "Sn": "8 Sr (4 at 3.46, 2 at 3.53 and 2 at 4.21 Å) and 2 Ca at 3.57 Å", "H": "2 Ca at 2.26 Å and 2 Sr at 2.41 Å [HCa₂Sr₂ tetrahedron, angles 106 to 113°]"}, "shortest_distances_of_other_pairs_Å": {"Ca–Ca": 3.61}, "lowest_mixture_of_other_formulas": [{"formula": "SrH2", "space_group": "Pnma", "share_of_atoms": 0.5, "formation_energy_eV_per_atom": -0.687, "structure_is_from": "the Materials Project"}, {"formula": "SrCaSn", "space_group": "Pnma", "share_of_atoms": 0.5, "formation_energy_eV_per_atom": -0.823, "structure_is_from": "the Materials Project"}], "energy_above_that_mixture_meV_per_atom": 18}, "structure": {"cell": {"a": 9.427, "b": 11.817, "c": 5.4}, "sites": [["Sr", "8g", 0.2031, 0.1164, 0.25], ["Ca", "4c", 0, 0.3987, 0.25], ["Sn", "4c", 0, 0.7991, 0.25], ["H", "8e", 0.356, 0, 0]], "relaxed_in": "r²SCAN+rVV10", "before_relaxation": {"source": "a calculated one from the Open Quantum Materials Database", "space_group": "Cmcm", "cell": {"a": 9.42, "b": 11.81, "c": 5.421}, "sites": [["Sr", "8g", 0.204, 0.1167, 0.25], ["Ca", "4c", 0, 0.3979, 0.25], ["Sn", "4c", 0, 0.8009, 0.25], ["H", "8e", 0.3566, 0, 0]]}}, "notes_on_the_results": {"notes": ["With a gap as narrow as this crystal's, r²SCAN+rVV10 can put the wrong valley lowest, as it does in Ge.", "Through its 4 H, Ca shares edges with 2 Ca. That count leaves out Sr and Sn.", "No moments survive from a start with parallel spins.", "The band gap is direct, at Γ. The valence bands are as high at a point near k = (0, 0, 0.15), to within 0.01 eV. Here k is in the reciprocal axes of the conventional cell.", "At its size, the gap in r²SCAN+rVV10 is typically 20 to 40% too narrow, by our tests, and can be under half the real one."], "on_the_method": {"known_error": "On compounds with a large volume per atom in our tests, it missed measured formation enthalpies by 0.06 eV per atom and volumes by 1.7% on average. Its competing phases and elements may have used any of our builds. Put on one zero, their energies agreed within 0.13 meV per atom in nine of ten, but about one magnetic run in fifty ended in another state."}}, "run_times": {"relaxation_and_ground_state": ["The learned potential PET-MAD, first guess at the structure, which DFT may not use (12 atoms): 7 s on 4 vCPUs (AMD EPYC).", "r²SCAN+rVV10 single point, 3 runs (12 atoms): from 7 s (32 k-points, spin-polarised) to 13 s (128 k-points) on 4 vCPUs, summing to 31 s.", "r²SCAN+rVV10 relaxation (12 atoms, 72 k-points, 5 steps): 8 s on 16 vCPUs (Intel Xeon).", "r²SCAN+rVV10 single point with band energies (12 atoms, 80 k-points, bands at 91 k-points): 13 s on 16 vCPUs (Intel Xeon).", "r²SCAN+rVV10 single point with band energies (12 atoms, 80 k-points, bands at 12 k-points): 18 s on 4 vCPUs (Intel Xeon).", "r²SCAN+rVV10+SOC single point with band energies (12 atoms, 48 k-points, bands at 13 k-points): 9 s on 16 vCPUs (Intel Xeon).", "Together these used 12 vCPU-minutes."]}}